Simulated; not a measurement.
{"formula": "Li3ScI6", "space_group": "C2", "property": "refractive index and optical absorption", "method": {"name": "r²SCAN+rVV10 by independent particles, moved to HSE06's gap, without excitons, local fields, phonons or spin–orbit coupling", "program": "dft", "known_error": "In our tests on 54 crystals with direct gaps over 1.2 eV, it missed the refractive index measured below the gap by 3% on average, while Abbe numbers were about a quarter too high, and absorption near the edge was often only half the measured."}, "notes": ["If p, d or f levels of I form a band edge, spin–orbit coupling mixes them, which can brighten a weak or forbidden transition, though not one that parity forbids.", "The onsets share the error of HSE06's gap. In our tests on 150 semiconductors to which it gave 1 to 4 eV, HSE06 missed the measured gap by 0.3 eV on average, and was up to about 1 eV too narrow in ionic ones.", "Coordinates of k are in the reciprocal axes of the conventional cell.", "The remaining notes are on the crystal's structure and ground state.", "The gap of a halide in r²SCAN+rVV10 is typically 25 to 35% too narrow, by our tests.", "With spin–orbit coupling a gap in r²SCAN+rVV10 is usually too narrow, so it needn't be nearer the real one than the gap without."], "caution": "Some of these results are doubtful; see the notes after them.", "structure": {"cell": {"a": 7.272, "b": 12.541, "c": 7.289, "beta": 109.19}, "sites": [["Li", "2a", 0, 0, 0], ["Li", "2a", 0, 0.3429, 0], ["Li", "2b", 0, 0.5143, 0.5], ["Sc", "2a", 0, 0.6711, 0], ["I", "4c", 0.2396, 0.5081, 0.2487], ["I", "4c", 0.244, 0.8337, 0.2419], ["I", "4c", 0.253, 0.1685, 0.2393]], "relaxed_in": "r²SCAN+rVV10", "starting_structure": "a calculated one, made by putting other elements into a structure from the Materials Project or the Crystallography Open Database and relaxing it with the learned potential PET-OMat"}, "values": {"refractive_index_at_long_wavelengths": 2.09, "electronic_permittivity": 4.36, "refractive_index_at_589_nm": 2.18, "refractive_index_at_589_nm_by_polarisation": {"nearly perpendicular to the ab plane": 2.17, "at 4° from a": 2.19, "along b": 2.19}, "birefringence_at_long_wavelengths": 0.019, "birefringence_at_589_nm": 0.025, "abbe_number": 14, "onset_of_direct_absorption_at_1_per_μm_eV": 3.49, "onset_above_band_gap_eV": 0.13, "onset_of_direct_absorption_at_10_per_μm_eV": 3.6, "direct_absorption_at_589_nm_per_μm": 0, "efficiency_of_an_ideal_solar_cell_0.5_μm_thick_by_direct_absorption_percent": 1.3}, "ground_state": {"method": "r²SCAN+rVV10", "program": "dft", "energy_above_hull_meV_per_atom": 6, "magnetic_order": "none"}, "notes_on_the_results": {"notes": ["Every transition is moved up by 0.79 eV, which makes the least direct gap 3.43 eV, as in HSE06. The band gap in HSE06 is 3.37 eV, and without phonons nothing is absorbed between the two.", "The transition across r²SCAN+rVV10's least direct gap, at the zone-boundary point k = (0, 1, 0), is weak: its Kane energy 2|p|²/m is 0.10 eV, as a mean over polarisations. The first transition at that point whose mean Kane energy is 1 eV or more lies 1.17 eV higher.", "The polarisations' onsets lie close together: their spread, from where one reaches 1 per μm to where all do, is 0.04 eV.", "Up to 10 eV, the mean ε₂, smoothed by 0.1 eV, has peaks of 2.9 at 3.8 eV, 3.6 at 4.7 eV, 7.8 at 8.0 eV and 7.2 at 9.1 eV.", "Spin–orbit coupling, which is left out, narrows the least direct gap by 0.28 eV, and may move the onsets by as much. A solar cell's efficiency could be far from this one."]}, "run_times": {"this_property": ["HSE06 single point with band energies (10 atoms, 36 k-points, bands at 7 k-points): 26 s on 16 vCPUs (Intel Xeon).", "r²SCAN+rVV10 single point with independent-particle optics (10 atoms, 63 k-points, 121 bands, k·p interpolation between the k-points): 1.8 min on 4 vCPUs (Intel Xeon).", "r²SCAN+rVV10 single point with independent-particle optics (10 atoms, 63 k-points, 1 k-point for the optics, 28 empty bands): 88 s on 4 vCPUs (Intel Xeon).", "Together these used 20 vCPU-minutes."]}}